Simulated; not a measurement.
{"formula": "LaF3", "space_group": "P6_3cm", "property": "dielectric response", "method": {"name": "r²SCAN perturbation theory, at 0 K", "program": "dft", "known_error": "In our tests against measurements, in r²SCAN, electronic permittivities of main-group and closed-shell compounds were typically 4% too high (65 crystals), and static ones under 20 were 4% off (85, mostly measured at room temperature)."}, "notes": ["The indices and the reflectance, at normal incidence, hold well below the gap and above the vibrations, and the polarisability is by Clausius and Mossotti's relation. A single permittivity is a mean over directions, and the single index and the reflectance follow from the mean electronic permittivity. The principal indices are listed lowest first, and the birefringence is their spread.", "Tensors have x along a and y in the plane of a and b, and a Born tensor is that of the atom at its site's listed position, with a row for each direction of the field. An element's sites are numbered in the structure's order.", "The listed frequencies are harmonic, at Γ and transverse, with each degenerate set given once, and a negative one is imaginary. Stability away from Γ wasn't calculated.", "The static permittivity is for a cell that keeps its shape, so it leaves out any part from a piezoelectric strain.", "The remaining notes are on the crystal's structure and ground state.", "The gap of a halide in r²SCAN is typically 25 to 35% too narrow, by our tests."], "caution": "Some of these results are doubtful; see the notes after them.", "values": {"static_permittivity": 14.9, "electronic_permittivity": 2.76, "ionic_permittivity": 12.2, "refractive_index": 1.66, "principal_refractive_indices": [1.66, 1.664, 1.664], "birefringence": 0.004, "reflectance_below_the_gap": 0.062, "electronic_polarisability_Å3_per_formula_unit": 4.83, "static_permittivity_tensor": [[15.7, 0, 0], [0, 15.7, 0], [0, 0, 13.3]], "electronic_permittivity_tensor": [[2.77, 0, 0], [0, 2.77, 0], [0, 0, 2.76]], "born_charges_e": [{"site": "La", "mean": 4.15, "tensor": [[4.27, 0, -0.03], [0, 4.04, 0], [0.16, 0, 4.13]]}, {"site": "F1", "mean": -1.39, "tensor": [[-1.71, 0, 0], [0, -1.71, 0], [0, 0, -0.76]]}, {"site": "F2", "mean": -1.39, "tensor": [[-1.73, -0.01, 0], [0.01, -1.73, 0], [0, 0, -0.71]]}, {"site": "F3", "mean": -1.38, "tensor": [[-0.98, 0, 0.21], [0, -1.45, 0], [0.2, 0, -1.71]]}, {"site": "F4", "mean": -1.37, "tensor": [[-1.43, 0, 0.26], [0, -1.0, 0], [0.23, 0, -1.69]]}], "infrared_active_frequencies_cm-1": [98, 130, 133, 160, 162, 162, 193, 225, 226, 257, 265, 285, 304, 305, 339, 356, 378, 435], "permittivity_that_each_adds": [2.26, 0.06, 0.45, 2.47, 1.7, 1.17, 1.12, 0.05, 1.82, 0.09, 0.31, 0.0, 0.29, 0.0, 0.35, 0.04, 0.0, 0.0], "other_optical_frequencies_cm-1": [-23, 43, 64, 74, 102, 128, 147, 167, 172, 176, 186, 190, 200, 204, 213, 213, 226, 264, 288, 296, 298, 303, 311, 329, 352, 354, 425, 434], "highest_polar_longitudinal_frequency_cm-1": 453}, "measured": ["Measured on LaF3 (P-3c1): refractive index 1.6 (approximate).", "Measured on LaF3 (P-3c1): refractive index 1.602 (at 546 nm).", "Measured on LaF3 (P-3c1): refractive index 1.639 (single crystal, at 325 nm, 300 K).", "Measured on LaF3 (hexagonal, P-3c1): static permittivity 13."], "structure": {"cell": {"a": 7.179, "c": 7.348}, "sites": [["La", "6c", 0.3267, 0, 0], ["F", "2a", 0, 0, 0.0716], ["F", "4b", "1/3", "2/3", 0.4537], ["F", "6c", 0.2802, 0, 0.3312], ["F", "6c", 0.3755, 0, 0.6686]], "relaxed_in": "r²SCAN", "starting_structure": "a calculated one from the Materials Project"}, "ground_state": {"method": "r²SCAN", "program": "dft", "energy_above_hull_meV_per_atom": 0, "magnetic_order": "none"}, "notes_on_the_results": {"notes": ["Of the 12.2 that the ions add to the mean permittivity, 2.47 comes from the vibration at 160 cm⁻¹ (kinetic energy 53% La and 47% F), 2.26 from that at 98 cm⁻¹ (66% La and 34% F) and 1.82 from that at 226 cm⁻¹ (88% F and 12% La).", "The lowest optical vibration's kinetic energy is 77% F and 23% La, and the highest one's 100% F.", "The lowest frequency is too near zero to tell whether the crystal would distort, since for such a vibration a real one under 26 cm⁻¹ can't be told from an imaginary one.", "By site, the lowest vibration's kinetic energy is 37% F4, 27% F2, 23% La and 12% F3."]}, "run_times": {"this_property": ["r²SCAN DFPT Γ-point phonons, permittivity and Born charges with their ground state (24 atoms, 48 k-points, further k-points of its own for the field's response): 70 s on 16 vCPUs (AMD EPYC)."]}}